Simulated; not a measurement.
{"formula": "Ba2MnUO6", "space_group": "Fm-3m", "property": "electric field gradients and quadrupole couplings", "method": {"name": "r²SCAN+U (U = 1.7 eV on Mn and 1 eV on uranium)", "program": "dft", "known_error": "In our tests on 74 crystals, none a known magnet or with a U, 83 quadrupole couplings lay typically 10% from the measured ones, but small ones can be far off, and in four salts with nearly degenerate d orbitals Fe's Mössbauer splittings were mostly 1.6 to 3 times too large."}, "notes": ["The gradients are for atoms at rest. Vzz is the tensor's principal value of largest size. A coupling is the size of eQVzz/h, for the isotope's tabulated quadrupole moment Q (Stone, IAEA, INDC(NDS)-0833, 2021).", "Spin–orbit coupling is left out, which can move the gradients at and beside U. In our tests it moved some heavy elements' by next to nothing, and Bi's in Bi₂Se₃ by over half.", "The gradients are those of the magnetic state, whose order, uneven filling of the orbitals or slight distortion can give a site a gradient or an asymmetry that the structure's symmetry forbids. Where it makes a site's atoms differ, the largest is given. An NQR line leaves out the hyperfine field of that order, which would split it.", "The remaining notes are on the crystal's structure and ground state.", "In our tests on oxides of divalent Mn or Ni, the gap in r²SCAN with a U was mostly too narrow, by up to 1.8 eV.", "r²SCAN+U can choose the wrong magnetic order, or give one to a crystal that really has none."], "values": {"sites": {"Ba": {"Vzz_1e21_V_per_m2": 0.0}, "Mn": {"Vzz_1e21_V_per_m2": 0.0}, "U": {"Vzz_1e21_V_per_m2": 0.0}, "O": {"Vzz_1e21_V_per_m2": 1.63, "asymmetry": 0.0, "Vzz_axis": "along ⟨100⟩ (along its bonds to Mn and U)", "isotope": "17O", "quadrupole_coupling_size_MHz": 1.01, "highest_NQR_line_MHz": 0.303}}}, "structure": {"cell": {"a": 8.484}, "sites": [["Ba", "8c", 0.25, 0.25, 0.25], ["Mn", "4a", 0, 0, 0], ["U", "4b", 0.5, 0.5, 0.5], ["O", "24e", 0.2542, 0, 0]], "relaxed_in": "r²SCAN+U (U = 1.7 eV on Mn and 1 eV on uranium)", "starting_structure": "a calculated one from the Materials Project"}, "ground_state": {"method": "r²SCAN+U", "program": "dft", "energy_above_hull_meV_per_atom": 0, "magnetic_order": "ferromagnetic"}, "notes_on_the_results": {"notes": ["Among the atoms of O, Vzz lies along 3 different directions.", "By Löwdin's projections, O's p orbital along the axis of Vzz holds 1.59 electrons, and the two across it 1.65 each on average. These counts move charge from anions to cations, so they compare only between sites with like neighbours, and to about 0.03 electron. In our tests an imbalance of under 0.2 electron followed the gradient poorly."]}, "run_times": {"this_property": ["r²SCAN+U single point with electric field gradients (10 atoms, 432 k-points, spin-polarised): 12 s on 4 vCPUs (AMD EPYC).", "r²SCAN+U single point (10 atoms, 432 k-points, spin-polarised): 20 s on 4 vCPUs (AMD EPYC).", "Together these used 2.1 vCPU-minutes."]}}